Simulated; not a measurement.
{"formula": "Zr3PdSb7", "space_group": "Pnma", "property": "relaxed structure and formation energy", "method": {"name": "r²SCAN", "program": "dft", "known_error": "On compounds other than oxides and halides in our tests, it missed measured formation enthalpies by 0.06 eV per atom and volumes by 1.6% on average. Its competing phases and elements may have used any of our builds. Put on one zero, their energies agreed within 0.13 meV per atom in nine of ten, but about one magnetic run in fifty ended in another state."}, "notes": ["A learned potential took the relaxation's first steps, and DFT finished it. No distortion of lower symmetry was looked for, except any that an order of spins or orbitals brings, so the crystal may be unstable against one.", "The values with spin–orbit coupling rest on a further run, with no atom moved. All the others leave it out.", "The hull is built from a list of measured and predicted phases of these elements, in the same method. Most of those were relaxed by a learned potential and then loosely by DFT, which in a few left the potential's cell as it was.", "In our tests the cohesive energies of 22 transition metals missed by 0.4 eV per atom on average, and a compound carries its elements' errors in proportion.", "The states at the Fermi level are averaged over about 0.1 eV.", "A label such as Zr1 counts that element's sites, in the structure's order.", "The formation energy is relative to ω-Zr (lower in r²SCAN than its usual form), fcc Pd (ferromagnetic in r²SCAN, unlike the real metal; the moments lower that metal by about 10 meV per Pd atom) and rhombohedral Sb.", "Our list of phases has no other structure of this formula, so none was compared."], "structure": {"cell": {"a": 17.752, "b": 3.979, "c": 14.634}, "sites": [["Zr", "4c", 0.1077, 0.25, 0.0873], ["Zr", "4c", 0.1303, 0.25, 0.5316], ["Zr", "4c", 0.1524, 0.25, 0.8105], ["Pd", "4c", 0.0643, 0.25, 0.3101], ["Sb", "4c", 0.2157, 0.25, 0.319], ["Sb", "4c", 0.2522, 0.25, 0.9798], ["Sb", "4c", 0.2724, 0.25, 0.6475], ["Sb", "4c", 0.4075, 0.25, 0.1763], ["Sb", "4c", 0.4284, 0.25, 0.4393], ["Sb", "4c", 0.4639, 0.25, 0.9289], ["Sb", "4c", 0.4802, 0.25, 0.6953]], "relaxed_in": "r²SCAN", "before_relaxation": {"source": "a calculated one from the Materials Project", "space_group": "Pnma", "cell": {"a": 17.772, "b": 3.983, "c": 14.617}, "sites": [["Zr", "4c", 0.1076, 0.25, 0.0874], ["Zr", "4c", 0.1303, 0.25, 0.5314], ["Zr", "4c", 0.1526, 0.25, 0.8107], ["Pd", "4c", 0.0642, 0.25, 0.3102], ["Sb", "4c", 0.2153, 0.25, 0.3194], ["Sb", "4c", 0.2524, 0.25, 0.9805], ["Sb", "4c", 0.2729, 0.25, 0.6473], ["Sb", "4c", 0.4075, 0.25, 0.1765], ["Sb", "4c", 0.4282, 0.25, 0.4394], ["Sb", "4c", 0.4638, 0.25, 0.9289], ["Sb", "4c", 0.4804, 0.25, 0.6952]]}}, "values": {"formation_energy_eV_per_atom": -0.606, "energy_above_hull_meV_per_atom": 2, "cohesive_energy_eV_per_atom": 4.15, "band_gap_eV": 0.0, "states_at_fermi_level_per_eV_per_atom": 0.28, "unenhanced_sommerfeld_coefficient_mJ_per_K2_per_mol_of_atoms": 0.66, "density_g_per_cm3": 7.92, "volume_Å3_per_atom": 23.49, "magnetic_order": "none", "formation_energy_with_spin_orbit_eV_per_atom": -0.605, "band_gap_with_spin_orbit_eV": 0.0, "states_at_fermi_level_with_spin_orbit_per_eV_per_atom": 0.29, "dimensions_of_bonding": 3, "is_polar": false, "nearest_neighbours_Å": {"Pd–Sb": 2.69, "Zr–Sb": 2.98}, "neighbours": {"Zr1": "8 Sb at 2.98 to 3.21 Å and 1 Pd at 3.35 Å", "Zr2": "9 Sb (8 at 2.98 to 3.04 and 1 at 3.46 Å) and 1 Pd at 3.45 Å", "Zr3": "9 Sb at 2.99 to 3.20 Å", "Pd": "6 Sb (3 at 2.69, 2 at 2.72 and 1 at 2.79 Å) and 2 Zr at 3.35 and 3.45 Å", "Sb1": "1 Pd at 2.69 Å, 3 Zr (2 at 3.08 and 1 at 3.46 Å) and 4 Sb (2 at 3.13 and 2 at 3.21 Å)", "Sb2": "4 Zr (2 at 2.98, 1 at 3.01 and 1 at 3.05 Å) and 4 Sb (2 at 3.13 and 2 at 3.19 Å)", "Sb3": "4 Zr (3 at 3.04 and 1 at 3.20 Å) and 4 Sb (2 at 3.19 and 2 at 3.21 Å)", "Sb4": "1 Pd at 2.79 Å and 4 Zr (2 at 2.98 and 2 at 2.99 Å)", "Sb5": "5 Zr (2 at 3.01, 2 at 3.09 and 1 at 3.21 Å) and 2 Sb at 3.24 Å", "Sb6 and Sb7": "2 Pd at 2.69 to 2.72 Å, 3 Zr at 2.98 to 3.06 Å and 2 Sb at 3.15 to 3.24 Å"}, "shortest_distances_of_other_pairs_Å": {"Zr–Zr": 3.98, "Pd–Pd": 3.98}, "lowest_mixture_of_other_formulas": [{"formula": "ZrSb2", "space_group": "Pnnm", "share_of_atoms": 0.736, "formation_energy_eV_per_atom": -0.637, "structure_is_from": "the Materials Project"}, {"formula": "PdSb2", "space_group": "Pa-3", "share_of_atoms": 0.164, "formation_energy_eV_per_atom": -0.344, "structure_is_from": "the Materials Project"}, {"formula": "Zr3Pd4Sb4", "space_group": "I-42m", "share_of_atoms": 0.1, "formation_energy_eV_per_atom": -0.832, "structure_is_from": "OQMD"}], "energy_above_that_mixture_meV_per_atom": 2}, "notes_on_the_results": {"notes": ["The relaxed crystal is itself among the listed phases, one from the Materials Project, and the Materials Project or the COD lists a sample in its space group.", "No lower state came from starting with parallel spins."]}, "run_times": {"relaxation_and_ground_state": ["The learned potential PET-MAD, first guess at the structure, which DFT may not use (44 atoms): 12 s on 4 vCPUs (AMD EPYC).", "r²SCAN single point, 5 runs (44 atoms): from 22 s (32 k-points, light settings) to 53 s (108 k-points) on 16 vCPUs (AMD EPYC), summing to 2.8 min.", "r²SCAN relaxation (44 atoms, 60 k-points, 5 steps): 66 s on 16 vCPUs (AMD EPYC).", "r²SCAN single point with band energies (44 atoms, 60 k-points, bands at 74 k-points): 87 s on 16 vCPUs (AMD EPYC).", "r²SCAN single point with density of states (44 atoms, 24 k-points, 192-point k-mesh for the density of states): 48 s on 16 vCPUs (AMD EPYC).", "r²SCAN+SOC single point with density of states (44 atoms, 24 k-points, 192-point k-mesh for the density of states): 4.1 min on 16 vCPUs (AMD EPYC).", "Together these used 2.7 vCPU-hours."]}}